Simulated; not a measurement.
{"formula": "Ca2Ta2O7", "space_group": "Fd-3m", "property": "core-level binding energy in X-ray photoemission", "of": {"line": "O 1s"}, "method": {"name": "HSE06 without the valence electrons' spin–orbit coupling, with a core electron taken out of one atom in a supercell of 88 atoms, and the valence electrons relaxed (ΔSCF)", "program": "dft", "known_error": "In our tests without moments, this calculation in HSE06 missed 25 measured lines of B to Ti by 0.45 eV on average, mostly on the low side."}, "notes": ["The hole leaves the supercell charged. The DFT code adds 0.44 eV for its periodic images, with the electrons' permittivity of 4.5 that it gives in r²SCAN.", "Counted from the valence band's top, an energy tells as much of that top as of the atom's charge, and a spectrum that is counted from the Fermi level would lie higher.", "The sites of O are numbered as the structure lists them, and a value without a site is the mean over its atoms.", "The energies are the calculation's own, with no measured line to set their scale. In the supercell, the DFT code's search for a lower state of the electrons was off. Satellites, vibrations and surfaces are left out.", "The remaining notes are on the crystal's structure and ground state.", "A real form can lie above another if it is made at high pressure or temperature. DFT can also misrank two forms, as r²SCAN puts rutile above anatase, and hcp Co above bcc.", "The gap in r²SCAN is typically 20 to 30% too narrow, by our tests."], "structure": {"origin_choice": 2, "cell": {"a": 10.432}, "sites": [["Ca", "16c", 0, 0, 0], ["Ta", "16d", 0.5, 0.5, 0.5], ["O", "8a", 0.125, 0.125, 0.125], ["O", "48f", 0.4326, 0.125, 0.125]], "relaxed_in": "r²SCAN", "starting_structure": "a measured one from the Crystallography Open Database"}, "values": {"binding_energy_from_the_valence_band_top_eV": 527.64, "binding_energy_from_the_valence_band_top_by_site_eV": {"O1": 525.39, "O2": 528.02}, "counted_from": "the valence band's top"}, "ground_state": {"method": "r²SCAN", "program": "dft", "energy_above_hull_meV_per_atom": 15, "magnetic_order": "none"}, "notes_on_the_results": {"notes": ["The same calculation in plain r²SCAN gives a mean of 529.01 eV. Part of that difference is the core's own, and alike in all of the element's crystals.", "The remaining notes are on the crystal's structure and ground state.", "The crystal lies 15 meV per atom above another structure of this formula, one built by analogy with a form of Ca₂Nb₂O₇, in space group P2_1."]}, "run_times": {"this_property": ["HSE06 single point (22 atoms, 16 k-points): 14 s on 16 vCPUs (AMD EPYC).", "r²SCAN DFPT permittivity and Born charges with their ground state (22 atoms, 4×4×4 k-mesh, 4×4×4 k-mesh for the density and further k-points of its own for the field's response): 18 s on 16 vCPUs (AMD EPYC).", "pydefect, image-charge correction: 2 s on 4 vCPUs (AMD EPYC).", "HSE06 ΔSCF core-level binding energy from a ground state and a spin-polarised core-hole run (88 atoms, 4 k-points): 13 min on 16 vCPUs (AMD EPYC).", "HSE06 ΔSCF core-level binding energy from a ground state and a spin-polarised core-hole run (88 atoms, 4 k-points): 14 min on 32 vCPUs (AMD EPYC).", "r²SCAN single point (22 atoms, 16 k-points): 6 s on 4 vCPUs (Intel Xeon).", "r²SCAN ΔSCF core-level binding energy from a ground state and a spin-polarised core-hole run, 2 runs (88 atoms, 4 k-points): 41 to 53 s each on 16 vCPUs (AMD EPYC).", "Together these used 12 vCPU-hours."]}}